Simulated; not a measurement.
{"formula": "Co2WAl", "space_group": "P4/mmm", "property": "magnetocrystalline anisotropy and orbital moments", "method": {"name": "r²SCAN with spin–orbit coupling, in the projected form, by second variation, summed by tetrahedra", "program": "dft", "known_error": "On 20 ferromagnetic metals in our tests, given their measured structures and orders, it had the measured easy direction for 16 and the anisotropy constant within a factor of two for 10, but another order can reverse its sign. r²SCAN has no unique form for spins that can tilt. On 60 random magnets with small cells, in the DFT code but with smearing, older PAW data and coarser k-meshes, the spin–orbit part in its multicollinear form, which we trust less, differed from the projected form's by a median of 21%, and had the other sign for 6. In the projected form, second variation came within 10% of self-consistent runs for 56 of the 58 of those that had both."}, "notes": ["In the calculated order, spins are opposed in all of the Co–Co pairs at 2.76 Å and in none at 3.04 Å. The real crystal's pattern can be another.", "With so heavy an element, second variation can be a third off a self-consistent result.", "The anisotropy is for 0 K, and includes the dipolar energy. We haven't tested the orbital moments against measurements.", "The remaining notes are on the crystal's structure and ground state.", "r²SCAN puts the magnetic metals Cr, Fe and Co too low in energy beside many of their compounds, so one that has been made can seem unstable, most of all where that element is among its competing phases.", "r²SCAN can give a metal moments that are too large, or that the real one lacks, and can choose the wrong order."], "values": {"anisotropy_constant_MJ_per_m3": 1.18, "anisotropy_energy_meV_per_magnetic_atom": 0.18, "easy_axis": "c", "direction_is_clear_of_the_k_point_error": true, "orbital_moments_μB": {"spins along c": {"Co": 0.071}, "spins along a": {"Co": 0.071}}}, "structure": {"cell": {"a": 2.757, "c": 6.514}, "sites": [["Co", "2g", 0, 0, 0.267], ["W", "1c", 0.5, 0.5, 0], ["Al", "1d", 0.5, 0.5, 0.5]], "relaxed_in": "r²SCAN", "starting_structure": "a calculated one from the Alexandria database"}, "ground_state": {"method": "r²SCAN", "program": "dft", "energy_above_hull_meV_per_atom": 65, "magnetic_order": "antiferromagnetic"}, "notes_on_the_results": {"notes": ["Spin–orbit coupling is added to the collinear state by second variation. In r²SCAN the spin moments within atomic spheres are Co ±1.21 μB.", "The easy axis is c. Spins at right angles to it, along a, cost 0.183 meV per magnetic atom more, so K = 1.18 MJ/m³, to within about 0.03 from the k-points and how they are summed.", "In meV per magnetic atom, the energy along a less that along c is made of +0.170 from spin–orbit coupling in second variation with smearing, +0.005 from removing the smearing and +0.008 from the dipolar fields between the atoms (without a sample's shape). Half the change in each element's spin–orbit energy is Co +0.015, W +0.142, Al −0.002. That splits what two elements cause together equally between them, and would add up to the first part if second order were exact.", "Orbital moments are means over a site's atoms, projected on orthogonalised (Löwdin) atomic orbitals, in second variation, and positive where parallel to the atom's spin.", "The dipolar part is summed over the spin density of the run without spin–orbit coupling. It leaves out each atom's field on itself, taking an atom to be all the points that lie nearest to it. With touching spheres as the atoms, it would be +0.006 meV per magnetic atom, in place of +0.008.", "In its projected form, r²SCAN sees the spin density only along the direction that is being tested, so a tilt of the spins away from that direction has no exchange field.", "The finest k-mesh has 4,096 points. The directions' energies are summed on it by tetrahedra, which have no smearing but converge more slowly with the k-mesh. The density, the spin and orbital moments and the elements' shares have a Gaussian smearing of 0.1 eV. The PAW data and the cutoff, of 561 eV, are the defaults of the DFT code."]}, "run_times": {"this_property": ["r²SCAN single point (8 atoms, 512 k-points, spin-polarised): 34 s on 4 vCPUs (Intel Xeon).", "NumPy and SciPy, dipolar sum over the spin density: 7 s on 4 vCPUs (Intel Xeon).", "r²SCAN single point with force-theorem magnetic anisotropy, continued from the converged state, 2 runs (8 atoms, 512 k-points, spin-polarised): 88 s and 3.8 min (4,096-point k-mesh for the non-self-consistent bands) on 4 vCPUs (Intel Xeon).", "Together these used 24 vCPU-minutes."]}}